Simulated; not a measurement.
{"material": "amorphous Sb₁₇Ga₇Se₇₆", "nominal_atomic_percent": {"Ga": 7.0, "Sb": 17.0, "Se": 76.0}, "how_its_cells_were_made": "A learned potential (a NEP) cooled 6 melts of about 100 atoms (starting temperature 1200 K) at 0.7 K/ps, under 0.3 GPa, and another, PET-MAD, annealed them. VASP, in r²SCAN+rVV10 without spin, then relaxed each glass's atoms and volume at 0 K. The melts were cooled under a load, which was chosen to bring six trial glasses near their measured densities. So fast a quench leaves more disorder than a real glass has, and the composition may really crystallise or unmix.", "cell": "Number 3 of 6. One cell's values scatter about the glass's.", "atoms_in_the_cell": {"Ga": 7, "Sb": 17, "Se": 76}, "structure": {"method": "A learned potential's quench, last relaxed in r²SCAN+rVV10 by our DFT code.", "cubic_cell_side_angstrom": 14.325, "positions_angstrom": {"Ga": [[10.63, 11.31, 12.48], [5.26, 8.84, 2.94], [6.68, 6.88, 0.9], [9.08, 7.76, 12.64], [7.74, 10.82, 0.27], [6.12, 5.7, 11.81], [8.4, 3.95, 13.72]], "Sb": [[6.24, 14.27, 9.94], [9.08, 0.25, 13.34], [0.57, 8.64, 2.05], [1.09, 1.99, 3.1], [12.86, 9.92, 5.16], [9.2, 1.88, 2.15], [0.85, 9.83, 9.23], [4.31, 4.22, 2.2], [13.21, 8.5, 12.96], [3.43, 11.04, 5.32], [4.53, 8.59, 9.21], [8.47, 2.49, 5.63], [11.05, 9.39, 9.72], [6.86, 9.35, 6.43], [2.69, 8.2, 12.63], [0.75, 4.83, 0.75], [7.43, 5.24, 7.92]], "Se": [[11.06, 7.21, 11.35], [5.73, 13.99, 5.5], [9.16, 11.06, 10.63], [13.85, 3.98, 2.87], [5.93, 1.02, 3.63], [11.24, 13.24, 13.71], [8.94, 6.2, 0.23], [9.81, 9.61, 14.1], [8.67, 13.85, 7.86], [7.62, 3.85, 11.48], [9.87, 3.75, 3.76], [13.71, 0.52, 1.62], [10.02, 11.19, 3.05], [13.12, 8.79, 7.93], [14.12, 7.61, 4.75], [2.39, 8.44, 7.71], [0.52, 13.34, 11.22], [13.48, 10.69, 2.59], [5.19, 13.37, 13.06], [3.7, 13.67, 9.8], [4.24, 12.31, 1.86], [1.54, 0.14, 13.0], [12.59, 5.51, 8.97], [10.45, 2.61, 14.24], [9.08, 9.07, 3.67], [2.25, 5.08, 5.49], [12.34, 1.7, 4.99], [11.9, 6.73, 4.78], [3.02, 4.04, 12.03], [11.21, 13.98, 4.71], [7.08, 7.86, 11.39], [7.2, 12.07, 12.53], [5.07, 5.6, 14.03], [13.22, 6.72, 0.91], [9.66, 1.07, 10.9], [11.26, 13.83, 10.18], [8.18, 12.32, 2.1], [2.7, 12.88, 3.48], [11.72, 11.6, 7.53], [5.86, 9.22, 0.54], [7.72, 12.79, 6.0], [5.48, 7.26, 6.74], [6.28, 6.71, 3.23], [9.22, 8.88, 7.7], [9.51, 6.62, 7.15], [6.56, 4.23, 5.69], [0.73, 13.31, 0.57], [13.71, 3.63, 12.03], [12.73, 10.7, 11.33], [0.23, 1.21, 5.52], [1.37, 2.93, 10.85], [6.21, 1.98, 8.37], [3.15, 3.09, 4.63], [13.42, 4.36, 7.15], [2.76, 2.4, 1.0], [1.45, 4.49, 7.59], [3.02, 8.94, 3.86], [3.01, 0.54, 7.89], [0.54, 7.26, 11.4], [0.88, 12.13, 7.86], [3.4, 10.18, 11.11], [3.94, 2.61, 8.46], [7.05, 2.87, 1.07], [6.01, 10.74, 4.24], [3.97, 5.77, 10.58], [13.43, 0.46, 10.02], [5.63, 14.2, 1.42], [5.67, 10.75, 8.25], [12.07, 3.68, 10.39], [1.11, 9.93, 13.96], [9.59, 3.58, 7.65], [10.69, 7.54, 2.93], [11.12, 13.78, 7.16], [2.56, 6.17, 2.09], [5.97, 1.16, 12.26], [0.59, 11.55, 5.61]]}}, "density": {"method": "The volume that VASP's r²SCAN+rVV10 gave after the learned potential's quench.", "known_error": "It was about 4% under the measured density in 32 chalcogenide glasses and films.", "g_per_cm3": 4.84}, "thermal_conductivity": {"method": "Calculated by the harmonic theory of Allen and Feldman, in r²SCAN+rVV10 without spin, by our plane-wave PAW DFT code. That relaxed the cell's atoms again at its volume, to 0.003 eV/Å, and found its force constants by perturbation theory, at 420 eV and Γ. They were interpolated to 4×4×4 wavevectors. The long-ranged forces of the Born charges are left out in this cell, where the filled and empty levels at that k-point, which may be a defect's, lie within 0.5 eV, and the levels there are smeared by 0.05 eV. A mode's diffusivity sums its couplings to the others by the heat flux, and we gave that sum's delta function a Gaussian's standard deviation of 0.35 meV, which is four spacings of the lower half of the modes. The modes have Bose–Einstein statistics, and the structure is frozen at every temperature. Anharmonicity, the long free paths of sound waves, any electrons' heat and a film's interfaces are left out.", "known_error": "It usually reads low, and it failed its check on changes. For about 35 chalcogenide glasses and films at room temperature, it gave a median of about 0.75 of the measured value, and 0.6 to 1.15 for eight in ten. Most bulk selenides read about 0.7, as did Ge₂Sb₂Te₅, the best-measured film, while one laboratory's films and two Te-rich glasses mostly read high. It followed the changes among bulk Ge–Ga–Se glasses, but among like tellurides it did worse than assuming none. Other temperatures are unchecked, and many such glasses soften or crystallise below 600 K.", "at_300_k_w_per_m_k": 0.156, "along_x_y_and_z_at_300_k_w_per_m_k": [0.163, 0.139, 0.165], "by_temperature_w_per_m_k": {"100 K": 0.143, "150 K": 0.151, "200 K": 0.154, "250 K": 0.155, "300 K": 0.156, "400 K": 0.157, "500 K": 0.157, "600 K": 0.157}}, "run_times": ["r²SCAN+rVV10 relaxation, perturbation theory and Allen–Feldman sums in our DFT code (100 atoms): 3,813 s on 16 vCPUs (AMD EPYC)."]}